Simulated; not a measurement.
{"formula": "KSrAsCl6", "space_group": "P312", "property": "orbital make-up of the electronic states", "method": {"name": "r²SCAN+rVV10, with Löwdin's projections of the states", "program": "our DFT code", "known_error": "In our tests on 61 crystals, our DFT code and VASP agreed within 0.05 eV on a centre and 1 point on a share nine times in ten, but another choice of orbitals often changes a share by 10 to 60% of itself, and typically moves a centre by 0.1 eV, or by 0.3 for an early metal's d and 0.7 for a metal's p."}, "notes": ["Our DFT code projects the states on free atoms' orbitals, made orthogonal by Löwdin's method, and our own script averages over energy, so counts and shares are approximate.", "A shell's centre is the mean energy of the middle 80% of its filled states, over all its element's atoms, and its marks are the means around their 10% and 90% points. Its count includes its share of the bonds, so a formally empty shell has one too.", "Energies are from the valence-band top, and states are counted down to −17 eV. A shell may have gaps between its marks, so its centre is a mean and needn't be a level. Weight in a distant band can pull a mark far out, and the centre too.", "The shares of the highest filled and the lowest empty state are means over any states that are degenerate with them. Those within 0.3 eV can differ, since a flatter band nearby can outweigh that state.", "The rest of the states lies in shells that aren't named, such as most elements' outer s, or in no orbital, as between the atoms. Most metals' empty p shells aren't projected on, so their neighbours' counts and shares take in part of that weight.", "The empty d shell of Sr is projected on for the shares, and not for the counts.", "The d shell of Sr is wide enough to take in part of the neighbours' states, so its weight in the filled states can be too high.", "The remaining notes are on the crystal's structure and ground state.", "The gap of a halide in r²SCAN+rVV10 is typically 25 to 35% too narrow, by our tests."], "values": {"filled_shells": {"K 3p": {"electrons_per_atom": 6.0, "centre_eV": -11.76, "lower_mark_eV": -11.8, "upper_mark_eV": -11.7}, "As 4s": {"electrons_per_atom": 2.0, "centre_eV": -8.86, "lower_mark_eV": -14.8, "upper_mark_eV": -0.1}, "As 4p": {"electrons_per_atom": 2.2, "centre_eV": null, "lower_mark_eV": null, "upper_mark_eV": -3.9}, "Cl 3p": {"electrons_per_atom": 5.6, "centre_eV": -1.77, "lower_mark_eV": -3.6, "upper_mark_eV": -0.8}}, "shares_within_0.3_eV_of_the_valence_band_top_percent": {"Cl 3p": 76, "As 4s": 20, "Sr 4d": 2, "the rest": 2}, "shares_within_0.3_eV_of_the_conduction_band_bottom_percent": {"As 4p": 56, "Cl 3p": 27, "Sr 4d": 3, "the rest": 13}, "shares_of_the_highest_filled_state_percent": {"Cl 3p": 76, "As 4s": 20, "Sr 4d": 2, "the rest": 2}, "shares_of_the_lowest_empty_state_percent": {"As 4p": 56, "Cl 3p": 25, "Sr 4d": 6, "the rest": 14}}, "structure": {"cell": {"a": 7.049, "c": 6.383}, "sites": [["K", "1a", 0, 0, 0], ["Sr", "1d", "1/3", "2/3", 0.5], ["As", "1f", "2/3", "1/3", 0.5], ["Cl", "6l", 0.3834, 0.0393, 0.7298]], "relaxed_in": "r²SCAN+rVV10", "starting_structure": "a calculated one from the Alexandria database"}, "ground_state": {"method": "r²SCAN+rVV10", "program": "our DFT code", "energy_above_hull_meV_per_atom": 85, "magnetic_order": "none"}, "notes_on_the_results": {"notes": ["Part of As 4p lies far down, among the s bands, which pull its lower mark down to −14.1 eV, and can pull its centre too, which comes out at −5.03 eV, so neither is given as a value.", "The highest energy at which K 3p holds most of the states is −11.73 eV, and the next band begins 2.10 eV above that."]}, "run_times": {"this_property": ["Our DFT code, r²SCAN+rVV10 single point with density of states, 2 runs (9 atoms, 4×4×4 k-mesh, 9×9×9 k-mesh for the density of states): 22 to 36 s each on 16 vCPUs (Intel Xeon).", "Of these, the runs added for the analysis of the shells (methods run: r²SCAN+rVV10) used 5.9 vCPU-minutes.", "Of these, the runs added for the analysis of the band edges (methods run: r²SCAN+rVV10) used 9.6 vCPU-minutes.", "A calculation may also rest on runs that weren't added for it."]}}